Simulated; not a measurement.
{"formula": "BaPdSn", "space_group": "P2_1/c", "property": "surface energy and work function", "of": {"face": "(0 1 0)", "termination": "BaSn, with Pd at 0.23 Å beneath it as cut"}, "method": {"name": "r²SCAN on a slab", "program": "dft", "known_error": "In our r²SCAN tests, work functions were 0.2 eV too low on average and up to 0.7 (37 faces of 16 crystals), and five elements' mean surface energies within 21% of measurement; compounds' are untested."}, "notes": ["The surface stress is rough: in our test on one face of a metal, it went from 0.8 to 1.9 N/m with the mesh and the thickness.", "The cut breaks 12.1 Ba–Sn (3.67 to 3.82 Å), 8.1 Ba–Pd (3.07 to 3.67 Å) and 4.0 Pd–Sn (2.65 Å) bonds per nm², for the two new faces together.", "The slab is bare and stoichiometric. A learned potential (PET-OMat) chose its cut and starting positions, from which r²SCAN relaxed it. A reconstruction may have been missed, and no other thickness was tried.", "The values leave out spin–orbit coupling."], "structure": {"cell": {"a": 6.839, "b": 7.072, "c": 8.575, "beta": 122.19}, "sites": [["Ba", "4e", 0.2127, 0.1401, 0.4138], ["Pd", "4e", 0.3807, 0.6024, 0.3263], ["Sn", "4e", 0.2607, 0.6293, 0.5753]], "relaxed_in": "r²SCAN", "starting_structure": "a calculated one from the Open Quantum Materials Database", "slab": {"atoms": 24, "thickness_A": 14.1, "surface_cell": {"a": 6.84, "b": 7.6, "gamma": 107.4}}}, "values": {"surface_energy_J_per_m2": 0.88, "work_function_eV": 3.0, "tensile_surface_stress_averaged_over_directions_N_per_m": 0.9, "outer_atoms_move_out_from_slab_middle_A": {"Sn": -0.09, "Ba": 0.03}}, "ground_state": {"method": "r²SCAN", "program": "dft", "energy_above_hull_meV_per_atom": 0, "magnetic_order": "none"}, "notes_on_the_results": {"notes": ["Another cut of this face gives 0.77 J/m²."]}, "run_times": {"this_property": ["The learned potential PET-OMat, first guess at the structure, which DFT may not use (12 atoms): 7 s on 4 vCPUs (AMD EPYC).", "The learned potential PET-OMat, screening and relaxations of candidate slabs, 3 runs (at most 112 atoms): from 47 s (1 face) to 5.2 min (15 faces) on 16 vCPUs (AMD EPYC), summing to 6.9 min.", "r²SCAN relaxation in a fixed cell, 5 runs (24 atoms, cell with vacuum): from 44 s (30 k-points, 5 steps) to 66 s (30 k-points, 6 steps) on 16 vCPUs, summing to 4.8 min.", "r²SCAN single point, 8 runs: from 18 s (12 atoms, 576 k-points) to 5.0 min (24 atoms, 64 k-points, cell with vacuum) on 16 vCPUs, summing to 10 min.", "Together these used 5.9 vCPU-hours.", "These runs were for 5 cuts of its faces together."]}}